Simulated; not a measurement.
{"formula": "K2Be(SeO4)2·2H2O", "space_group": "P2_1/c", "property": "refractive index and optical absorption", "method": {"name": "r²SCAN by independent particles, moved to HSE06's gap, without excitons, local fields, phonons or spin–orbit coupling", "program": "dft", "known_error": "In our tests on 54 crystals with direct gaps over 1.2 eV, it missed the refractive index measured below the gap by 3% on average, while Abbe numbers were about a quarter too high, and absorption near the edge was often only half the measured."}, "notes": ["The onsets share the error of HSE06's gap. In our tests on 19 crystals other than halides to which it gave over 6 eV, HSE06 missed the measured gap, mostly an edge of absorption, by 0.65 eV on average, and was usually too narrow.", "The remaining notes are on the crystal's structure and ground state.", "The gap in r²SCAN is typically 20 to 30% too narrow, by our tests."], "values": {"refractive_index_at_long_wavelengths": 1.56, "electronic_permittivity": 2.43, "refractive_index_at_589_nm": 1.57, "birefringence_at_long_wavelengths": 0.009, "birefringence_at_589_nm": 0.009, "abbe_number": 62, "onset_of_direct_absorption_at_1_per_μm_eV": 6.64, "onset_above_band_gap_eV": 0.63, "onset_of_direct_absorption_at_10_per_μm_eV": 7.44, "direct_absorption_at_589_nm_per_μm": 0, "efficiency_of_an_ideal_solar_cell_0.5_μm_thick_by_direct_absorption_percent": 0.0}, "structure": {"cell": {"a": 11.452, "b": 11.88, "c": 7.464, "beta": 96.27}, "sites": [["K", "4e", 0.0929, 0.2429, 0.4782], ["K", "4e", 0.3876, 0.099, 0.8313], ["Be", "4e", 0.2338, 0.5864, 0.9122], ["H", "4e", 0.0998, 0.5118, 0.6999], ["H", "4e", 0.1943, 0.5824, 0.6008], ["H", "4e", 0.2915, 0.7291, 0.3917], ["H", "4e", 0.4027, 0.6889, 0.955], ["Se", "4e", 0.1233, 0.5518, 0.2479], ["Se", "4e", 0.3698, 0.1119, 0.3397], ["O", "4e", 0.0028, 0.0962, 0.193], ["O", "4e", 0.1291, 0.0848, 0.7415], ["O", "4e", 0.1326, 0.6099, 0.0465], ["O", "4e", 0.1581, 0.5736, 0.7145], ["O", "4e", 0.234, 0.5976, 0.3901], ["O", "4e", 0.2634, 0.1913, 0.2458], ["O", "4e", 0.3117, 0.0208, 0.4793], ["O", "4e", 0.3204, 0.6928, 0.8969], ["O", "4e", 0.4347, 0.0423, 0.1914], ["O", "4e", 0.4584, 0.1904, 0.4754]], "relaxed_in": "r²SCAN", "starting_structure": "a calculated one from the Materials Project"}, "ground_state": {"method": "r²SCAN", "program": "dft", "energy_above_hull_meV_per_atom": 0, "magnetic_order": "none"}, "notes_on_the_results": {"notes": ["Every transition is moved up by 1.30 eV, which makes the least direct gap 6.01 eV, as in HSE06. That is also its band gap.", "The transition across r²SCAN's least direct gap, at Γ, is forbidden or nearly so: its Kane energy 2|p|²/m is under 0.01 eV. The first transition at that point whose mean Kane energy is 1 eV or more lies 0.93 eV higher.", "Direct absorption that is under 1 per μm, but can still matter in a thick piece, begins at the least direct gap of 6.01 eV.", "Some polarisation reaches 1 per μm at 6.50 eV, and at 6.91 eV all of them do, a spread of 0.41 eV. The first polarisation lies nearly perpendicular to the bc plane and the last nearly perpendicular to the ab plane, 83° apart.", "Up to 13 eV, the mean ε₂, smoothed by 0.1 eV, has peaks of 2.3 at 8.3 eV, 2.6 at 10.1 eV and 3.0 at 11.9 eV."]}, "run_times": {"this_property": ["HSE06 single point with band energies (76 atoms, 6 k-points, bands at 7 k-points): 68 s on 32 vCPUs (Intel Xeon).", "r²SCAN single point with independent-particle optics (76 atoms, 20 k-points, 450 bands, k·p interpolation between the k-points): 3.2 min on 16 vCPUs (Intel Xeon).", "r²SCAN single point with independent-particle optics (76 atoms, 20 k-points, 1 k-point for the optics, 139 empty bands): 70 s on 16 vCPUs (Intel Xeon).", "Together these used 1.8 vCPU-hours."]}}